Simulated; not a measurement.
{"what": "the O 1s and Al 2p XPS lines at a defect", "defect": "a dangling bond on O, backed by two Al", "place": "1.7 Å into the amorphous Al₂O₃ from interface 1, monolayer MoS₂ under amorphous Al₂O₃", "stack": "amorphous Al₂O₃ on monolayer MoS₂", "series": ["XPS lines: the dangling bonds of one stack, in a stack of amorphous Al₂O₃ on monolayer MoS₂"], "model": "The clean cell has 210 atoms and is 12.7 × 11.0 Å in the plane. It repeats 6 Å of monolayer MoS₂ and 13 Å of amorphous Al₂O₃, with no vacuum. The periodic stack alternates unstrained monolayer MoS₂ with amorphous Al₂O₃, whose outermost O atoms are 11 Å apart, across van der Waals gaps. The oxide's faces have 2.9 hydroxyl groups per nm². The oxide was melted and quenched alone, between flat walls, on the learned potential NEP89, and then annealed on the learned potential PET-MAD, while a restraint kept the film from polarising along the normal. This one was chosen from 8 that r²SCAN+rVV10 relaxed, by their energies, gaps, built-in fields and odd coordinations. r²SCAN+rVV10 aged it by keeping whichever of 168 local disturbances lowered it, and relaxed its atoms and its period. It is one model of many possible local structures. The disorder of so small a cell leaves a built-in field of about 0.4 V/nm in the film, in HSE06, which shifts its levels with depth.", "method": "XPS binding energies by ΔSCF in VASP 6.6.1, with plane waves to 420 eV and PAW potentials, in the screened hybrid HSE06, the meta-GGA r²SCAN and the GGA PBEsol, each self-consistent. A binding energy is the total energy with one core electron taken from one atom, less the ground state's, with the atoms held. The valence electrons relax about the hole. The hole is spherical and has no spin, and the other core electrons are frozen, so there are no multiplets, spin–orbit splittings, satellites or widths. The structures were relaxed beforehand in our DFT code's HSE06 with D3(BJ). The runs have the one k-point (¼, ¼, ¼). The electron leaves the cell, and the hole's periodic images are removed by this study's own solution of Komsa and Pasquarello's model, with the layers' calculated optical permittivities. That leaves a lone hole at its nearest interface, with the thick layer on each side going on for ever, and with any layer of under 8.5 Å between them as it is. No layer has free carriers. That model has 0.9 Å of vacuum on each side of the monolayer, which best fitted the calculated potential about holes in such stacks. The defect has the lowest form that a search found near its site, from starts that were built by rule or proposed by learned potentials. It's named as it was built, and its bonds show what it became. Only a few of the added and near atoms have a hole. Most near ones were picked for a bond to an added atom or for the largest change of their potential in our DFT code, so they aren't typical. Each charge has the spin that a search for lower electronic states found in our DFT code, and keeps it with the hole. Of the charges that stayed at the defect, those given are up to three that HSE06 has lowest as the Fermi level crosses the gap of monolayer MoS₂, with the one at its top, and the neutral one of a bare O vacancy. None under −4 was tried, and those over +4 only for some impurities and added protons. The defect's own images are removed by that model too, with static permittivities, and its cell is lined up with the clean stack at the far atoms. The PAW files are Al_GW, H, Mo_sv, O and S_GW. VASP's warning from BRMIX comes once, as a charged cell's run starts from neutral atoms' densities, and is harmless there. Where mixing didn't settle, a run went on by direct minimisation, and any error from FEXCP is that first try's.", "known_errors": "Against measurements, this study's HSE06 values (r²SCAN's at metals) were off on average by 0.32 eV (28.4%) in 55 shifts of atoms at interfaces or defects (with the right sign in 50 of the 51 of 0.3 eV or more), 0.33 eV (12.1%) in 16 shifts between layers (with the right sign in 16 of the 16 of 0.3 eV or more) and 0.42 eV (42% of a typical shift of 1 eV) in 38 lines counted from another element's or from a metal's Fermi level. Our marks are 25% with nine right signs in ten for each of the first two groups, and 0.5 eV for the third. By those, the first misses. Without GeO₂'s values, whose miss led us to change Ge's PAW file, the first group was 0.29 eV (26.6%) off, and the first misses. 49 more measured values have no calculated one. A measured peak's assignment to a bonding is itself often inferred, and some were measured on another shell, as Ga's and Ge's 3d. Of the shifts in the first two groups, O's 12 were 0.50 eV (32.1%) off. As a test of the frozen core, HSE06's shifts between gas molecules were set against all-electron ΔSCF in PySCF: O 1s was, on average over 15 shifts, 0.02 eV (1%) off; Al 2p was, on average over 2 shifts, 0.15 eV (12%) off. In r²SCAN, a cell of twice the area moved six shifts in three clean stacks by up to 0.04 eV (4% of a shift of 1 eV), and a 4 × 4 mesh of k-points by up to 0.01. A shift between two layers includes this model's interface dipole. Its error can only be judged from the band offsets, which have the functional's own error too. In our DFT code's HSE06 its barrier for holes from MoS₂ into amorphous Al₂O₃, as a mean over its interfaces, is 2.48 eV (75%) under one laboratory's measurement, which was probably on sapphire. Over this study's defects the size checks average 0.02, 0.03 and 0.07 eV at charges 0, ±1 and ±2 (about 9, 3 and 6% of the initial-state changes), though far-reaching forms have none. At ±3 and ±4, where few have one, the correction for the defect's images averages 0.4 eV (25%). No higher charge has one, so those are the least sure. ", "notes": ["An unpaired electron splits the lines of the atoms that it lies on, and the values are of the mean.", "No value is given where it wasn't run, as r²SCAN's hole had drawn electrons into an empty level. That is so in HSE06 for O199 in charge 0.", "No value is given where the hole pulls an empty level under the filled ones, and draws electrons into it, which sudden photoemission need not do. That is so in r²SCAN and PBEsol for O199 in charge 0 and Al64 in charge 0.", "No value is given where a run didn't converge or gave no result. That is so in HSE06 for Al64 in charge 0."], "conventions": "A shift is positive where the binding energy is higher, and counts from a layer's mean line in the clean stack: O 1s and Al 2p from that of the amorphous Al₂O₃. A mean line is that of the layer's regular inner atoms, with their mean initial state and the mean screening of up to three of them. A shift's initial-state part is that of the core's Kohn–Sham level in the ground state, and its final-state part is the rest, which comes from how the hole is screened. Each binding energy is calculated as a difference from the same line in a gas, and put on an absolute scale by the measured O 1s at 539.9 eV in H₂O (as given in Huang, J. Chem. Theory Comput., 20, 7990, 2024) and Al 2p at 79.33 eV in Al(C₅H₇O₂)₃ (as given in Schaaf, Lawrence Berkeley Laboratory preprint LBL-4176, 1975, on an old scale that is probably about 0.2 eV low). A shift uses no measured value. The valence edge of monolayer MoS₂ is the lone sheet's, at the layer's middle in the clean stack, in each functional's own bands, and a crystal's includes spin–orbit coupling. Its distance from this cell's last filled level is our DFT code's, with r²SCAN's for PBEsol. A measurement from the Fermi level is higher by that level's height over the edge. An IAO charge is an atom's charge in our DFT code's intrinsic atomic orbitals, in HSE06, without the hole. Atoms keep their numbers in the clean stack. A depth counts from the plane that divides two layers, which an interface's own atoms can lie on either side of. Interface 1 is monolayer MoS₂ under amorphous Al₂O₃. Interface 2 is monolayer MoS₂ over amorphous Al₂O₃. Added atoms follow the last. A change is an atom's binding energy with the defect, less its own in the clean stack. Places in Å count from the defect's centre, with z across the layers. A size check is what a cell of twice the area, relaxed again, would add to a line's initial-state part, going by the potential at that atom in our DFT code's HSE06. The values don't include it.", "mean_lines_of_the_clean_stack": [{"line": "Al 2p", "layer": "amorphous Al₂O₃", "inner_atoms": 42, "of_which_a_hole_counts_in_the_mean": 3, "shift_eV": "the zero", "Al 2p binding energy from the valence edge of monolayer MoS₂, eV": {"HSE06": 72.83, "r²SCAN": 73.14, "PBEsol": 73.28}, "standard_deviation_of_their_initial_state_shifts_in_PBEsol_eV": 0.37, "slope_of_the_layer's_initial_state_shifts_along_z_in_PBEsol_eV_per_nm": 0.35, "part of the line that is screening by the other layers, in the continuum model, eV": -0.05}, {"line": "O 1s", "layer": "amorphous Al₂O₃", "inner_atoms": 63, "of_which_a_hole_counts_in_the_mean": 3, "shift_eV": "the zero", "O 1s binding energy from the valence edge of monolayer MoS₂, eV": {"HSE06": 529.27, "r²SCAN": 529.65, "PBEsol": 529.88}, "standard_deviation_of_their_initial_state_shifts_in_PBEsol_eV": 0.46, "slope_of_the_layer's_initial_state_shifts_along_z_in_PBEsol_eV_per_nm": 0.35, "part of the line that is screening by the other layers, in the continuum model, eV": -0.05}], "the_same_atoms_in_the_clean_stack": [{"atom": "O199", "place": "1.7 Å into the amorphous Al₂O₃ from interface 1", "bonds_angstrom": {"H203": 0.958, "Al49": 1.796, "Al64": 1.863}, "bond_angles_degrees": [112, 118, 123], "iao_charge": -0.79, "O 1s shift, eV": {"HSE06": 1.87, "r²SCAN": 1.84, "PBEsol": 1.73}, "parts_of_PBEsol's_shift_eV": {"initial_state": 1.25, "final_state": 0.48}}, {"atom": "Al64", "place": "2.0 Å into the amorphous Al₂O₃ from interface 1", "bonds_angstrom": {"O136": 1.708, "O129": 1.8, "O168": 1.802, "O199": 1.863}, "iao_charge": 1.33, "Al 2p shift, eV": {"HSE06": -0.19, "r²SCAN": -0.19, "PBEsol": -0.16}, "parts_of_PBEsol's_shift_eV": {"initial_state": -0.1, "final_state": -0.06}}], "with_the_defect": [{"charge": "0", "net_spin_moment_mu_B": 1, "hirshfeld_spins_in_dft's_HSE06": {"O199": 0.82}, "Fermi levels at which our DFT code's HSE06 has it lowest of the charges that stayed at the defect, in eV over the valence edge of monolayer MoS₂ where that layer comes nearest, in a gap of 2.12 eV": [0.0, 0.14], "place": "1.7 Å into the amorphous Al₂O₃ from interface 1", "atoms_with_a_hole": [{"atom": "O199", "which": "0.0 Å from the defect's centre", "place": "1.7 Å into the amorphous Al₂O₃ from interface 1", "bonds_angstrom": {"Al49": 1.83, "Al64": 1.915}, "bond_angles_degrees": [114], "iao_charge": -0.46, "size_check_eV": 0.0}, {"atom": "Al64", "which": "1.9 Å from the defect's centre", "place": "2.1 Å into the amorphous Al₂O₃ from interface 1", "bonds_angstrom": {"O136": 1.715, "O168": 1.8, "O129": 1.815, "O199": 1.915, "O137": 2.083}, "iao_charge": 1.3, "size_check_eV": 0.01}], "near_atoms_angstrom": {"O199": [0.0, 0.0, 0.0], "Al49": [-1.06, -0.11, 1.48], "Al64": [1.81, 0.5, 0.39], "O129": [1.36, 0.4, 2.14], "O136": [1.66, 1.97, -0.48], "O119": [-0.23, -1.47, 2.23], "O168": [2.8, -0.94, -0.05], "O126": [-2.77, -0.46, 1.24], "S30": [0.38, 0.11, -3.24], "O149": [-1.57, 1.06, 2.72], "O152": [0.96, -3.39, -0.23], "Al87": [1.68, -1.25, 2.93], "Al63": [2.41, -2.68, 0.32], "O137": [3.6, 1.18, 1.2], "Al99": [2.11, 1.82, 2.87], "Al82": [2.36, 3.35, 0.24], "O182": [2.43, -2.64, 2.11]}, "PBEsol's initial-state changes of the near atoms' lines, with no hole, eV": {"O199 1s": -0.98, "Al49 2p": -0.41, "Al64 2p": -0.43, "O129 1s": -0.23, "O136 1s": 0.24, "O119 1s": 0.01, "O168 1s": -0.24, "O126 1s": -0.16, "S30 2p": -0.1, "O149 1s": -0.08, "O152 1s": -0.07, "Al87 2p": -0.07, "Al63 2p": -0.12, "O137 1s": 0.06, "Al99 2p": -0.12, "Al82 2p": 0.08, "O182 1s": -0.07}}, {"charge": "−1", "net_spin_moment_mu_B": 0, "Fermi levels at which our DFT code's HSE06 has it lowest of the charges that stayed at the defect, in eV over the valence edge of monolayer MoS₂ where that layer comes nearest, in a gap of 2.12 eV": [0.14, 2.12], "place": "1.6 Å into the amorphous Al₂O₃ from interface 1", "atoms_with_a_hole": [{"atom": "O199", "which": "0.0 Å from the defect's centre", "place": "1.6 Å into the amorphous Al₂O₃ from interface 1", "bonds_angstrom": {"Al49": 1.704, "Al64": 1.712}, "bond_angles_degrees": [111], "iao_charge": -0.97, "O 1s shift, eV": {"HSE06": -2.42, "r²SCAN": -2.41, "PBEsol": -2.3}, "parts_of_PBEsol's_shift_eV": {"initial_state": -2.08, "final_state": -0.22}, "change_eV": {"HSE06": -4.29, "r²SCAN": -4.25, "PBEsol": -4.03}, "parts_of_PBEsol's_change_eV": {"initial_state": -3.33, "final_state": -0.7}, "size_check_eV": -0.06}, {"atom": "Al64", "which": "1.7 Å from the defect's centre", "place": "1.9 Å into the amorphous Al₂O₃ from interface 1", "bonds_angstrom": {"O199": 1.712, "O136": 1.723, "O129": 1.837, "O168": 1.856}, "iao_charge": 1.3, "Al 2p shift, eV": {"HSE06": -1.66, "r²SCAN": -1.64, "PBEsol": -1.52}, "parts_of_PBEsol's_shift_eV": {"initial_state": -1.43, "final_state": -0.09}, "change_eV": {"HSE06": -1.47, "r²SCAN": -1.45, "PBEsol": -1.36}, "parts_of_PBEsol's_change_eV": {"initial_state": -1.32, "final_state": -0.04}, "size_check_eV": -0.05}], "near_atoms_angstrom": {"O199": [0.0, 0.0, 0.0], "Al49": [-0.83, -0.22, 1.48], "Al64": [1.65, 0.35, 0.28], "O129": [1.62, 0.31, 2.11], "O119": [0.01, -1.53, 2.38], "O136": [2.14, 1.84, -0.43], "O126": [-2.57, -0.56, 1.39], "O168": [2.96, -0.95, 0.07], "S30": [0.74, 0.08, -3.05], "O149": [-1.3, 0.95, 2.8], "O152": [1.23, -3.49, -0.13], "Al87": [1.87, -1.29, 3.0], "Al63": [2.64, -2.71, 0.44], "S18": [-2.44, 0.07, -3.04], "O158": [-2.75, 2.99, 0.21], "S46": [-0.85, -2.67, -3.04], "Al99": [2.52, 1.64, 2.84]}, "PBEsol's initial-state changes of the near atoms' lines, with no hole, eV": {"O199 1s": -3.33, "Al49 2p": -1.27, "Al64 2p": -1.32, "O129 1s": -0.87, "O119 1s": -0.63, "O136 1s": -0.55, "O126 1s": -0.54, "O168 1s": -0.57, "S30 2p": -0.32, "O149 1s": -0.59, "O152 1s": -0.29, "Al87 2p": -0.48, "Al63 2p": -0.32, "S18 2p": -0.26, "O158 1s": -0.35, "S46 2p": -0.22, "Al99 2p": -0.52}}], "agreement_of_the_functionals_on_the_changes": {"margin": 0.1, "all methods": {"on_each_atom's_sign": {"agree": 2, "disagree": 0}, "on_each_pair's_order": {"agree": 1, "disagree": 0}}, "r²SCAN against HSE06": {"on_each_atom's_sign": {"agree": 2, "disagree": 0}, "on_each_pair's_order": {"agree": 1, "disagree": 0}, "mean_difference": 0.03, "mean_absolute_difference_as_percent_of_the_mean_size": 1.0, "mean_absolute_difference_in_changes_between_atoms_as_percent_of_their_mean_size": 0.7}, "PBEsol against HSE06": {"on_each_atom's_sign": {"agree": 2, "disagree": 0}, "on_each_pair's_order": {"agree": 1, "disagree": 0}, "mean_difference": 0.185, "mean_absolute_difference_as_percent_of_the_mean_size": 6.4, "mean_absolute_difference_in_changes_between_atoms_as_percent_of_their_mean_size": 5.3}}, "median minutes for one hole on 32 CPUs, with each functional starting from the last one's orbitals": {"PBEsol": 2.5, "r²SCAN": 3.6, "HSE06": 16.1}, "run_times": ["single points of the ground state in VASP, in PBEsol, then r²SCAN, then HSE06, 3 runs (209 to 210 atoms): 1,192 to 3,998 s each on 32 vCPUs (AMD EPYC).", "single points with a core hole in VASP, in PBEsol, then r²SCAN, then HSE06, 11 runs (209 to 210 atoms): 834 to 15,350 s each on 32 vCPUs (AMD EPYC, Intel Xeon).", "single points with a core hole in VASP, in PBEsol, then r²SCAN (209 atoms): 1,002 s on 32 vCPUs (AMD EPYC)."]}